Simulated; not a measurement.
{"formula": "La6Si2C", "space_group": "P2_1/c", "property": "orbital make-up of the electronic states", "method": {"name": "r²SCAN, with Löwdin's projections of the states", "program": "our DFT code", "known_error": "In our tests on 61 crystals, our DFT code and VASP agreed within 0.05 eV on a centre and 1 point on a share nine times in ten, but another choice of orbitals often changes a share by 10 to 60% of itself, and typically moves a centre by 0.1 eV, or by 0.3 for an early metal's d and 0.7 for a metal's p."}, "notes": ["Our DFT code projects the states on free atoms' orbitals, made orthogonal by Löwdin's method, and our own script averages over energy, so counts and shares are approximate.", "The remaining notes are on the crystal's structure and ground state.", "r²SCAN can give a metal moments that are too large, or that the real one lacks, and can choose the wrong order."], "caution": "The crystal's structure or ground state is in some doubt; see the notes after the results.", "values": {"filled_shells": null, "shares_at_the_fermi_level_percent": null}, "structure": {"cell": {"a": 6.676, "b": 8.016, "c": 11.963, "beta": 121.92}, "sites": [["La", "4e", 0.1219, 0.0293, 0.2435], ["La", "4e", 0.2014, 0.6941, 0.0555], ["La", "4e", 0.3798, 0.1599, 0.0537], ["Si", "4e", 0.318, 0.1161, 0.7481], ["C", "2a", 0, 0, 0]], "relaxed_in": "r²SCAN", "starting_structure": "a calculated one from the Alexandria database"}, "ground_state": {"method": "r²SCAN", "program": "our DFT code", "energy_above_hull_meV_per_atom": 8, "magnetic_order": "ferromagnetic", "kind_of_order_is_decided_in_this_method": false}, "notes_on_the_results": {"notes": ["A run for this analysis departs from the ground state's: a moment differs by 0.36 μB. So one of the two isn't converged, or they are in different states. For that reason its figures, which follow, don't count as the crystal's values. Filled states per atom, of the shells that this analysis covers, with their centre, and in brackets their mean energies around the 10% and the 90% mark: La 5d, 2.1 electrons at −1.49 eV (−5.21 to −0.19); La 4f, 0.1 electrons at −1.25 eV (−3.86 to −0.16); Si 3p, 3.0 electrons at −1.61 eV (−2.58 to −0.77); C 2p, 3.0 electrons at −1.94 eV (−2.62 to −1.07). Energies are from the Fermi level, and states are counted down to −12 eV, or −17 for La 5d, Si 3p and C 2p. A shell may have gaps between its marks, and a little weight in a distant band can pull either one far out. The d shell of La is wide enough to take in part of its neighbours' states, so its count can be too high. The f shell of La is empty in the free atom, so what is counted in it is mixed in from other states, and depends much on the projection.", "A run for this analysis departs from the ground state's: a moment differs by 0.36 μB. So one of the two isn't converged, or they are in different states. For that reason its figures, which follow, don't count as the crystal's values. States at the Fermi level, per eV and per atom of each element: La 5d 0.640, La 4f 0.054, Si 3p 0.158 and C 2p 0.140. So the states there are 73% La 5d, 6% La 4f, 6% Si 3p, 3% C 2p and 12% in other orbitals. The d shell of La is wide enough to take in part of its neighbours' states, so its share can be too high. The f shell of La is empty in the free atom, so its share depends much on the projection. All the states, of both spins, per eV and atom: 0.582 at the Fermi level. Below it they average 0.972 over 0.3 eV and 0.839 over 1.5 eV, and above it 0.808 and 1.047. Within 1.5 eV of the Fermi level, and averaged over about 0.1 eV, that density is highest (1.36) at the upper end of that range. It is lowest (0.29) at −0.85 eV.", "The remaining notes are on the crystal's structure and ground state.", "The magnetic order is undecided, since a rougher run with opposed spins, which are slight within the atomic spheres, ended near or below parallel spins and wasn't followed up."]}, "run_times": {"this_property": ["Our DFT code, r²SCAN single point with density of states, 4 runs (18 atoms, 560-point k-mesh for the density of states, spin-polarised): from 7.9 min (120 k-points) to 17 min (336 k-points) on 16 vCPUs (AMD EPYC), summing to 45 min."]}}